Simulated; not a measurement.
{"formula": "SrCdAsI", "space_group": "R-3m", "property": "effective masses", "method": {"name": "r²SCAN+rVV10 without spin–orbit coupling or phonons, as the bare bands' conductivity masses, averaged over each edge's carriers at 300 K", "program": "The DFT code and BoltzTraP2 26.3.1", "known_error": "In our tests against HSE06 with spin–orbit coupling, r²SCAN's mean masses were 8% off for the electrons of 12 semiconductors and 13% off for the holes of nine, which were mostly too light."}, "notes": ["A carrier's mass is the harmonic mean over directions.", "The distance to the next band is the least at one k-point, among the states within 0.1 eV of the edge.", "Spin–orbit coupling on its heavy atoms can change the masses markedly.", "Spin–orbit coupling splits a degenerate valence top, and can make the holes' density-of-states mass lighter.", "Values are capped at 50 mₑ. A heavier mass is only rough, and the interpolation's noise can make it far too light.", "Coordinates of k are in the reciprocal axes of the conventional cell.", "The remaining notes are on the crystal's structure and ground state.", "With spin–orbit coupling a gap in r²SCAN+rVV10 is usually too narrow, so it needn't be nearer the real one than the gap without."], "caution": "The crystal's structure or ground state is in some doubt; see the notes after the results.", "values": {"electron_mass_mₑ": 0.17, "electron_masses_by_direction_mₑ": {"in the ab plane": 0.11, "along c": "over 50"}, "electron_density_of_states_mass_mₑ": 0.41, "effective_density_of_conduction_states_at_300_K_per_cm3": 6.5e+18, "conduction_bottom_at": "zone-boundary point k = (0, 0, 1.5)", "distance_to_the_next_conduction_band_eV": 0.42, "hole_mass_mₑ": 0.87, "hole_masses_by_direction_mₑ": {"in the ab plane": 0.59, "along c": 39}, "hole_density_of_states_mass_mₑ": 1.9, "effective_density_of_valence_states_at_300_K_per_cm3": 6.6e+19, "valence_top_at": "Γ", "distance_to_the_next_valence_band_eV": 0.0}, "structure": {"cell": {"a": 4.51, "c": 43.893}, "sites": [["Sr", "6c", 0, 0, 0.0838], ["Cd", "6c", 0, 0, 0.3111], ["As", "6c", 0, 0, 0.3751], ["I", "6c", 0, 0, 0.2056]], "relaxed_in": "r²SCAN+rVV10", "starting_structure": "a calculated one from the Alexandria database"}, "ground_state": {"method": "r²SCAN+rVV10", "program": "dft", "energy_above_hull_meV_per_atom": 18, "magnetic_order": "none"}, "notes_on_the_results": {"notes": ["Electrons, whose edge lies at the zone-boundary point k = (0, 0, 1.5): 0.11 mₑ in the ab plane and 55 along c, with a harmonic mean of 0.17. Their density-of-states mass, with all bands and valleys, is 0.41 mₑ. At the edge's own wavevector, the next band lies 0.62 eV higher. Among the states within 0.1 eV of the edge, that vertical distance falls to about 0.42 eV.", "Two bands meet at the valence top, to within 5 meV.", "The remaining notes are on the crystal's structure and ground state.", "At its size, the gap in r²SCAN+rVV10 is typically 20 to 40% too narrow, by our tests, and can be under half the real one."]}, "run_times": {"this_property": ["r²SCAN+rVV10 single point with band energies (8 atoms, 49 k-points, bands at 30 k-points): 13 s on 4 vCPUs (Intel Xeon).", "r²SCAN+rVV10 single point with band energies, 5 runs (8 atoms, 49 k-points): from 5 s (bands at 96 k-points) to 17 s (bands at 320 k-points) on 16 vCPUs, summing to 56 s.", "BoltzTraP2, band interpolation and Boltzmann transport (8 atoms, 5 bands, 333 irreducible k-points): 13 s on 4 vCPUs (AMD EPYC).", "Together these used 17 vCPU-minutes."]}}